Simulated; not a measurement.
{"formula": "ZnFe3(P2O7)2", "space_group": "P2_1/c", "property": "refractive index and optical absorption", "method": {"name": "r²SCAN+U by independent particles, moved to HSE06's gap, without excitons, local fields, phonons or spin–orbit coupling", "program": "dft", "known_error": "We have no test on magnets, and in our tests on 54 other crystals with direct gaps over 1.2 eV, it missed the refractive index measured below the gap by 3% on average."}, "notes": ["In a magnet one shift for all transitions is crude, and those within an ion's own shell, which colour many such crystals, are missing.", "The onsets share the error of HSE06's gap. In our tests on 44 magnetic insulators of 3d metals, HSE06 missed the measured gap, mostly an edge of absorption, by 0.7 eV on average, and was usually too wide.", "The remaining notes are on the crystal's structure and ground state.", "In our tests on oxides, the gap in r²SCAN with a U missed measured ones by 0.5 eV on average, and was about as often too wide as too narrow.", "r²SCAN+U can choose the wrong magnetic order, or give one to a crystal that really has none."], "caution": "The crystal's structure or ground state is in some doubt; see the notes after the results.", "values": {"refractive_index_at_long_wavelengths": 1.76, "electronic_permittivity": 3.11, "refractive_index_at_589_nm": 1.78, "birefringence_at_long_wavelengths": 0.008, "birefringence_at_589_nm": 0.008, "abbe_number": 51, "onset_of_direct_absorption_at_1_per_μm_eV": 4.68, "onset_above_band_gap_eV": 1.46, "onset_of_direct_absorption_at_10_per_μm_eV": 6.31, "direct_absorption_at_589_nm_per_μm": 0, "efficiency_of_an_ideal_solar_cell_0.5_μm_thick_by_direct_absorption_percent": 0.0}, "structure": {"cell": {"a": 7.194, "b": 7.413, "c": 9.64, "beta": 112.11}, "sites": [["Zn", "2a", 0, 0, 0], ["Fe", "2b", 0.5, 0, 0], ["Fe", "4e", 0.3145, 0.1325, 0.4837], ["P", "4e", 0.076, 0.0874, 0.7013], ["P", "4e", 0.3568, 0.7036, 0.1871], ["O", "4e", 0.1324, 0.2337, 0.6141], ["O", "4e", 0.1428, 0.5525, 0.8396], ["O", "4e", 0.1515, 0.6023, 0.161], ["O", "4e", 0.1838, 0.1092, 0.8735], ["O", "4e", 0.2933, 0.6175, 0.6053], ["O", "4e", 0.4725, 0.5882, 0.1178], ["O", "4e", 0.4638, 0.71, 0.3581]], "relaxed_in": "r²SCAN+U (U = 2.5 eV on Fe)", "starting_structure": "a calculated one from the Materials Project"}, "ground_state": {"method": "r²SCAN+U", "program": "dft", "energy_above_hull_meV_per_atom": 50, "magnetic_order": "ferrimagnetic", "kind_of_order_is_decided_in_this_method": false}, "notes_on_the_results": {"notes": ["Every transition is moved up by 0.63 eV, which makes the least direct gap 3.23 eV, as in HSE06. That is also its band gap, to within 0.02 eV.", "The transition across r²SCAN+U's least direct gap, at Γ, is forbidden or nearly so: its Kane energy 2|p|²/m is under 0.01 eV. No transition at that point up to 3.0 eV higher has a mean Kane energy of 1 eV.", "Direct absorption that is under 1 per μm, but can still matter in a thick piece, begins at the least direct gap of 3.23 eV.", "Some polarisation reaches 1 per μm at 4.56 eV, and at 4.83 eV all of them do, a spread of 0.27 eV. The first polarisation lies along b and the last nearly perpendicular to the ab plane, 90° apart.", "The remaining notes are on the crystal's structure and ground state.", "The magnetic order is undecided, since the lowest states are too close to rank with confidence."]}, "run_times": {"this_property": ["HSE06 single point with band energies (44 atoms, 20 k-points, bands at 7 k-points, spin-polarised): 1.8 min on 32 vCPUs (AMD EPYC).", "r²SCAN+U single point with independent-particle optics (44 atoms, 100 k-points, 310 bands, k·p interpolation between the k-points, spin-polarised): 2.9 min on 16 vCPUs (AMD EPYC).", "r²SCAN+U single point with independent-particle optics (44 atoms, 100 k-points, 1 k-point for the optics, 94 empty bands, spin-polarised): 3.9 min on 16 vCPUs (AMD EPYC).", "Together these used 2.8 vCPU-hours."]}}